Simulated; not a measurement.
{"material": "amorphous Zr₅₁Ta₃₄Al₁₅ oxide", "nominal_atomic_percent": {"Al": 4.85, "O": 67.69, "Ta": 10.99, "Zr": 16.48}, "how_its_cells_were_made": "The learned potential PET-MAD-S 1.6 cooled 6 melts of about 100 atoms (starting temperature 4100 to 4400 K) at 90 to 97 K/ps, with its pressure corrected to DFT's, to 45% of their starting temperature, and then to 300 K in a few ps. VASP, in r²SCAN+rVV10 without spin, then relaxed each glass's atoms and volume at 0 K. Springs kept the hot anions from pairing. So fast a quench leaves more disorder than a real glass has, and the composition may really crystallise or unmix.", "cell": "Number 2 of 6. One cell's values scatter about the glass's.", "atoms_in_the_cell": {"Al": 5, "O": 69, "Ta": 11, "Zr": 17}, "structure": {"method": "A learned potential's quench, last relaxed in r²SCAN+rVV10 by our DFT code.", "cubic_cell_side_angstrom": 10.781, "positions_angstrom": {"Al": [[0.97, 6.35, 5.11], [3.67, 6.07, 9.93], [0.56, 1.45, 9.81], [8.4, 3.55, 3.55], [8.85, 2.47, 9.43]], "O": [[8.88, 10.53, 5.85], [8.24, 5.16, 4.41], [5.56, 1.07, 4.45], [4.59, 4.77, 6.48], [4.39, 3.1, 1.9], [7.93, 2.52, 4.91], [4.09, 8.5, 5.94], [0.44, 2.96, 5.44], [8.09, 6.07, 7.64], [5.72, 8.43, 7.88], [2.98, 4.4, 9.61], [0.66, 6.33, 0.61], [7.12, 1.99, 9.6], [6.21, 6.64, 5.98], [3.07, 3.0, 4.44], [5.15, 6.0, 8.93], [7.92, 9.41, 8.21], [9.01, 9.28, 10.48], [3.89, 1.54, 7.64], [1.9, 1.55, 2.62], [0.75, 10.0, 3.89], [9.3, 6.43, 9.98], [10.36, 7.0, 4.13], [9.23, 3.06, 7.67], [6.44, 3.81, 7.87], [2.21, 7.95, 2.97], [1.64, 4.11, 1.44], [8.02, 0.04, 3.26], [2.72, 6.13, 5.81], [3.35, 10.31, 3.16], [5.25, 0.81, 1.65], [0.11, 5.44, 6.44], [8.23, 8.19, 4.6], [1.09, 10.61, 9.23], [6.1, 4.44, 0.21], [7.1, 3.58, 2.38], [6.45, 1.21, 6.88], [2.95, 7.38, 0.25], [9.63, 0.88, 9.11], [4.68, 2.03, 10.23], [6.76, 6.64, 2.62], [9.28, 6.06, 1.66], [9.09, 8.52, 2.1], [10.42, 0.25, 1.42], [3.94, 5.37, 0.88], [5.55, 4.33, 4.29], [6.41, 9.76, 5.67], [8.21, 1.55, 1.03], [0.2, 4.78, 8.87], [1.6, 5.14, 3.87], [0.78, 8.85, 0.71], [5.54, 0.04, 8.93], [1.17, 8.08, 5.67], [2.88, 7.11, 8.58], [0.24, 8.14, 9.06], [3.15, 9.83, 8.21], [4.86, 8.91, 10.32], [6.8, 10.2, 0.38], [10.38, 2.72, 10.49], [8.46, 4.09, 10.15], [3.97, 5.92, 3.28], [0.51, 10.4, 6.76], [9.58, 8.16, 6.88], [2.95, 10.3, 0.4], [2.05, 1.91, 10.65], [3.0, 0.05, 5.81], [1.16, 2.15, 8.09], [7.0, 7.28, 10.35], [9.95, 3.46, 2.75]], "Ta": [[3.65, 4.77, 4.77], [10.0, 7.74, 0.54], [2.08, 0.47, 7.46], [8.54, 6.79, 3.3], [5.66, 2.09, 8.31], [6.73, 8.96, 9.68], [7.41, 0.65, 4.98], [0.12, 3.57, 7.21], [3.1, 3.34, 0.34], [8.62, 10.57, 1.42], [4.72, 10.75, 0.03]], "Zr": [[0.99, 3.17, 3.44], [6.45, 2.51, 0.78], [4.3, 6.81, 7.15], [6.68, 4.72, 5.98], [4.88, 10.24, 6.92], [4.03, 1.43, 3.31], [1.5, 10.34, 2.05], [10.28, 4.64, 0.23], [7.09, 5.46, 9.46], [2.67, 9.02, 4.63], [9.95, 9.87, 8.31], [2.19, 8.72, 9.77], [10.11, 6.51, 8.07], [2.33, 6.29, 1.89], [5.59, 5.09, 2.21], [10.21, 9.04, 5.05], [7.44, 8.2, 6.51]]}}, "density": {"method": "The volume that VASP's r²SCAN+rVV10 gave after the learned potential's quench.", "known_error": "It was 4% from the measured density (root mean square) in 45 oxide glasses and dense films.", "g_per_cm3": 6.33}, "thermal_conductivity": {"method": "Calculated by the harmonic theory of Allen and Feldman, in r²SCAN+rVV10 without spin, by our plane-wave PAW DFT code. That relaxed the cell's atoms again at its volume, to 0.003 eV/Å, and found its force constants by perturbation theory, at 500 eV and Γ. They were interpolated to 4×4×4 wavevectors, with the long-ranged forces of the Born charges. A mode's diffusivity sums its couplings to the others by the heat flux, and we gave that sum's delta function a Gaussian's standard deviation of 1.2 meV, which is four spacings of the lower half of the modes. The modes have Bose–Einstein statistics, and the structure is frozen at every temperature. Anharmonicity, the long free paths of sound waves, any electrons' heat and a film's interfaces are left out.", "known_error": "It usually reads low, and it failed its check on films. For about 55 bulk oxide glasses at room temperature, it gave a median 0.8 of the measured value, and 0.65 to 1.1 for eight in ten. About a quarter of those were measured as diffusivities, which we multiplied by our own heat capacities. For 19 oxide and nitride films the median was 0.8 too, but that range was 0.5 to 1.6, and it predicted the changes between one laboratory's films no better than assuming none. In–Zn and In–Ga–Zn oxides read 0.45 to 0.75, and no oxide of Hf or Zr could be checked. Other temperatures are nearly unchecked, and the cold values can be much lower still, as Si₃N₄'s was at 100 K.", "cautions": ["Some of these results are doubtful; see the notes after them."], "at_300_k_w_per_m_k": 0.924, "along_x_y_and_z_at_300_k_w_per_m_k": [0.955, 0.932, 0.887], "by_temperature_w_per_m_k": {"100 K": 0.431, "150 K": 0.614, "200 K": 0.752, "250 K": 0.852, "300 K": 0.924, "400 K": 1.02, "500 K": 1.07, "600 K": 1.1}, "notes_on_the_results": {"cautions": ["In this cell, some interpolated modes away from Γ are imaginary, and are left out."]}}, "dielectric_response": {"method": "Perturbation theory in r²SCAN+rVV10 by our DFT code, on a shifted 2×2×2 mesh, with the ions' part from the harmonic modes at Γ. One soft mode can dominate that part in a cell.", "known_error": "These weren't themselves checked against measurements. In 356 oxide cells both constants were a median 2% above those of a method in VASP, whose static constant erred by about 25% against measured oxides. That one was 1.6 to 1.8 times too high for five of nine films with much La or Zr, and only 0.4 to 0.6 of the four highest measured constants, those of Nb₂O₅, SrTa₂O₆, LaLuO₃ and a bismuth borate.", "electronic_dielectric_constant": 4.45, "static_dielectric_constant": 23.1, "mean_born_charges_e": {"Al": 3.21, "O": -2.46, "Ta": 5.84, "Zr": 5.26}}, "run_times": ["r²SCAN+rVV10 relaxation, perturbation theory with a field and Allen–Feldman sums in our DFT code (102 atoms): 545 s on 16 vCPUs (AMD EPYC)."]}